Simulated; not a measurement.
{"formula": "Cs2Dy2NpS6", "space_group": "C2/m", "property": "relaxed structure and formation energy", "method": {"name": "r²SCAN+rVV10", "program": "our DFT code", "known_error": "On compounds of Pa to Cm in our tests, with or without rVV10, it missed over 50 measured formation enthalpies by 0.07 to 0.08 eV per atom and 147 volumes by 2.2% on average."}, "notes": ["A learned potential took the relaxation's first steps, and DFT finished it. No distortion of lower symmetry was looked for, except any that an order of spins or orbitals brings, so the crystal may be unstable against one.", "The values with spin–orbit coupling rest on a further run, with no atom moved and the spins started along c. All the others leave it out. With Pa to Cm we haven't tested the coupling's effect on the formation energy against measurement, and it can differ much between functionals and between programs.", "The hull is built from a list of measured and predicted phases of these elements, in the same method. Most of those were relaxed by a learned potential and then loosely by DFT, which in a few left the potential's cell as it was.", "A label such as S1 counts that element's sites, in the structure's order.", "The formation energy is relative to bcc Cs, hcp Dy (taken without spin, though weak 5d moments would lower that metal by about 20 meV per atom in r²SCAN with 4f frozen), α-Np and orthorhombic S₈.", "Our list of phases has no other structure of this formula, so none was compared.", "Dy is calculated as trivalent, with its 4f electrons held in the core, so their moment and levels are left out. Its PAW file is pslibrary's, regenerated with an added f projector that was set by agreement with VASP.", "Holding 4f in the core leaves false steps in formation energy from one lanthanide to the next. The energy above the hull mostly cancels these steps. A frozen 4f shell overstates the lanthanides' contraction. In our r²SCAN tests against measured cells, insulators' volumes were typically 2% too large with Pr or Nd and 1 to 2% too small with Dy to Tm, against 0.5% too large with Y, La or Lu.", "A partly filled 5f shell has several states in r²SCAN, and a calculation can end in one that is up to 0.1 eV per atom above the lowest, with another gap and another ranking of the magnetic orders.", "The moments on neptunium are the spins alone, without the orbital moment, which opposes the spin and is usually as large or larger. The real moments on neptunium, and their order, may be quite different, or they may vanish.", "Neptunium has no stable isotope, so this crystal is radioactive.", "In our tests on compounds of Th, Pa and U, spin–orbit coupling's change in the formation energy was up to 0.08 eV per atom more positive in VASP than in our DFT code.", "With spin–orbit coupling a gap in r²SCAN+rVV10 is usually too narrow, so it needn't be nearer the real one than the gap without.", "Its values with spin–orbit coupling are our DFT code's without it, plus the changes that VASP finds in r²SCAN, since our DFT code can't add it with our PAW files that hold 4f electrons in the core.", "r²SCAN+rVV10 can choose the wrong magnetic order, or give one to a crystal that really has none."], "caution": "Some of these results are doubtful; see the notes after them.", "structure": {"cell": {"a": 6.935, "b": 12.01, "c": 8.503, "beta": 106.14}, "sites": [["Cs", "4g", 0, 0.1686, 0], ["Dy", "4h", 0, 0.3335, 0.5], ["Np", "2c", 0, 0, 0.5], ["S", "4i", 0.2676, 0, 0.3216], ["S", "8j", 0.225, 0.1648, 0.6786]], "relaxed_in": "r²SCAN+rVV10", "before_relaxation": {"source": "a calculated one from the Alexandria database", "space_group": "C2/m", "cell": {"a": 7.004, "b": 12.115, "c": 8.591, "beta": 106.2}, "sites": [["Cs", "4g", 0, 0.1689, 0], ["Dy", "4h", 0, 0.3335, 0.5], ["Np", "2c", 0, 0, 0.5], ["S", "4i", 0.2663, 0, 0.324], ["S", "8j", 0.2236, 0.1644, 0.6763]]}}, "values": {"formation_energy_eV_per_atom": -2.102, "energy_above_hull_meV_per_atom": 0, "band_gap_eV": 1.5, "gap_is_direct": true, "least_direct_gap_eV": 1.5, "density_g_per_cm3": 4.98, "volume_Å3_per_atom": 30.92, "magnetic_order_without_4f_moments": "antiferromagnetic", "kind_of_order_is_decided_in_this_method": false, "net_moment_without_4f_moments_μB_per_formula_unit": 0.0, "formation_energy_with_spin_orbit_eV_per_atom": -2.084, "band_gap_with_spin_orbit_eV": 1.31, "dimensions_of_bonding": 3, "is_polar": false, "nearest_neighbours_Å": {"Np–S": 2.7, "Dy–S": 2.74, "Cs–S": 3.49}, "neighbours": {"Cs": "6 S (4 at 3.49 and 2 at 3.50 Å)", "Dy": "6 S (2 at 2.74 and 4 at 2.75 Å) [DyS₆ octahedron, angles 85 to 95°]", "Np": "6 S (2 at 2.70 and 4 at 2.71 Å) [NpS₆ octahedron, angles 86 to 94°]", "S1": "1 Np at 2.70 Å, 2 Dy at 2.75 Å and 2 Cs at 3.49 Å", "S2": "1 Np at 2.71 Å, 2 Dy at 2.74 and 2.75 Å and 2 Cs at 3.49 and 3.50 Å"}, "shortest_distances_of_other_pairs_Å": {"Cs–Cs": 3.98, "Dy–Dy": 4.0}, "lowest_mixture_of_other_formulas": [{"formula": "CsDyS2", "space_group": "P6_3/mmc", "share_of_atoms": 0.727, "formation_energy_eV_per_atom": -2.181, "structure_is_from": "the Materials Project"}, {"formula": "Np3S5", "space_group": "Pnma", "share_of_atoms": 0.182, "formation_energy_eV_per_atom": -2.07, "structure_is_from": "the Materials Project"}, {"formula": "NpS3", "space_group": "P2_1/m", "share_of_atoms": 0.091, "formation_energy_eV_per_atom": -1.421, "structure_is_by_analogy": true}], "energy_above_that_mixture_meV_per_atom": -10}, "notes_on_the_results": {"notes": ["Through its 6 S, Dy shares edges with 3 Dy and 3 Np. Through its 6 S, Np shares edges with 6 Dy. That count leaves out Cs.", "The magnetic order is undecided, since the lowest states are too close to rank with confidence.", "The gap depends on the order: in r²SCAN+rVV10 and on the same k-points, another state, with a net moment of 3.0 μB per formula unit, has a gap that is 0.10 eV narrower.", "Its gap is called direct or indirect in the zone of the magnetic cell, which is twice as large as the crystal's primitive cell and folds its bands. r²SCAN puts the filled 5f levels of neptunium too high and the empty ones too low, so the real gap may be much wider than r²SCAN's.", "In VASP's r²SCAN, the gap with spin–orbit coupling is 1.32 eV, against 1.51 eV without it. Its band edges weren't searched for again with spin–orbit coupling, so its gap with that may be too wide."]}, "run_times": {"relaxation_and_ground_state": ["The learned potential PET-OMat, first guess at the structure, which DFT may not use (11 atoms): 12 s on 4 vCPUs (AMD EPYC).", "Our DFT code, r²SCAN+rVV10 single point, 7 runs (11 atoms): from 22 s (30 k-points, light settings) to 1.9 min (36 k-points, spin-polarised, light settings) on 4 vCPUs (Intel Xeon), summing to 11 min.", "Our DFT code, r²SCAN+rVV10 single point, 8 runs (spin-polarised): from 51 s (22 atoms, 21 k-points, light settings) to 3.4 min (22 atoms, 64 k-points) on 16 vCPUs (Intel Xeon), summing to 14 min.", "Our DFT code, r²SCAN+rVV10 relaxation (11 atoms, 30 k-points, spin-polarised, 5 steps): 2.1 min on 16 vCPUs (Intel Xeon).", "Our DFT code, r²SCAN+rVV10 single point with band energies, 2 runs (22 atoms, 64 k-points, spin-polarised): 3.8 min (bands at 33 k-points) and 5.2 min (bands at 100 k-points) on 16 vCPUs (Intel Xeon)."]}}